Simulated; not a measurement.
{"formula": "Pd6Ag5Au", "space_group": "C2/m", "property": "orbital make-up of the electronic states", "method": {"name": "r²SCAN, with Löwdin's projections of the states", "program": "our DFT code", "known_error": "In our tests on 61 crystals, our DFT code and VASP agreed within 0.05 eV on a centre and 1 point on a share nine times in ten, but another choice of orbitals often changes a share by 10 to 60% of itself, and typically moves a centre by 0.1 eV, or by 0.3 for an early metal's d and 0.7 for a metal's p."}, "notes": ["Our DFT code projects the states on free atoms' orbitals, made orthogonal by Löwdin's method, and our own script averages over energy, so counts and shares are approximate.", "A shell's centre is the mean energy of the middle 80% of its filled states, over all its element's atoms, and its marks are the means around their 10% and 90% points. Its count includes its share of the bonds, so a formally empty shell has one too.", "Energies are from the Fermi level, and states are counted down to −12 eV. A shell may have gaps between its marks, so its centre is a mean and needn't be a level. Weight in a distant band can pull a mark far out, and the centre too.", "Densities of states are of both spins, and are converged to about 5%, except beside narrow peaks and in dips. Those at the Fermi level are averaged over about 0.1 eV, so beside a steep edge they take in its tail.", "The rest of the states lies in shells that aren't named, such as most elements' outer s, or in no orbital, as between the atoms. Most metals' empty p shells aren't projected on, so their neighbours' counts and shares take in part of that weight.", "These states are calculated without spin–orbit coupling, which would split Au 5d."], "values": {"filled_shells": {"Pd 4d": {"electrons_per_atom": 9.4, "centre_eV": -2.12, "lower_mark_eV": -4.4, "upper_mark_eV": -0.7}, "Ag 4d": {"electrons_per_atom": 9.9, "centre_eV": -4.38, "lower_mark_eV": -5.7, "upper_mark_eV": -2.3}, "Au 5d": {"electrons_per_atom": 9.8, "centre_eV": -4.1, "lower_mark_eV": -5.7, "upper_mark_eV": -1.7}}, "states_at_the_fermi_level_per_eV_per_atom": 0.5, "mean_states_per_eV_per_atom_in_ranges_from_the_fermi_level": {"−1.5 to 0 eV": 1.37, "−0.3 to 0 eV": 0.53, "0 to 0.3 eV": 0.35, "0 to 1.5 eV": 0.29}, "shares_at_the_fermi_level_percent": {"Pd 4d": 74, "Ag 4d": 3, "Au 5d": 1, "the rest": 21}, "states_at_the_fermi_level_per_eV_per_atom_of_its_element": {"Pd 4d": 0.74, "Ag 4d": 0.036, "Au 5d": 0.075}}, "structure": {"cell": {"a": 4.9, "b": 8.487, "c": 9.375, "beta": 100.11}, "sites": [["Pd", "4i", 0.2512, 0, 0.7505], ["Pd", "8j", 0.2497, 0.3338, 0.7503], ["Ag", "2a", 0, 0, 0], ["Ag", "4g", 0, 0.3329, 0], ["Ag", "4h", 0, 0.1667, 0.5], ["Au", "2d", 0, 0.5, 0.5]], "relaxed_in": "r²SCAN", "starting_structure": "a calculated one from the Alexandria database"}, "ground_state": {"method": "r²SCAN", "program": "our DFT code", "energy_above_hull_meV_per_atom": 1, "magnetic_order": "none"}, "notes_on_the_results": {"notes": ["Within 1.5 eV of the Fermi level the density of states, per eV and atom and averaged over about 0.1 eV, is highest (2.26) at −0.95 eV. Within 1.5 eV of the Fermi level it is lowest (0.27) at +0.80 eV."]}, "run_times": {"this_property": ["Our DFT code, r²SCAN single point with density of states (12 atoms, 324 k-points, 1,792-point k-mesh for the density of states): 59 s on 16 vCPUs (Intel Xeon)."]}}